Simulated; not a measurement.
{"formula": "Cs2Mn(SO4)F3", "space_group": "P2_1/c", "property": "infrared spectrum", "method": {"name": "r²SCAN+U (U = 1.7 eV on Mn), from the harmonic vibrations at Γ and the Born charges, with those charges from Berry phases, and with the electronic permittivity in HSE06", "program": "dft", "known_error": "In our tests of r²SCAN on 200 measured infrared and Raman lines of 41 crystals, half of the frequencies were within 1.6% and nine in ten within 7%, soft ones worst, but no intensity was compared with a measurement; none of those tests was on a magnet."}, "notes": ["In our tests HSE06's electronic permittivity was 5% below the measured one in MnO, and 7 to 25% below PBEsol+U's in four oxides.", "By symmetry, the optical modes are 30Ag + 30Bg, seen in Raman spectra alone; and 35Au + 34Bu, seen in infrared spectra alone.", "Only a few kinds of bond are examined in naming a mode's motion, so it may also stretch others.", "The lines are at their harmonic, transverse frequencies. Stability away from Γ wasn't calculated. Intensities are areas, averaged over directions and for a mole of the formula as it's written. A relative one has the largest as 100, and is null where symmetry forbids the line. Brackets give the direction of the field that is absorbed. Only the main shares of the kinetic energy are given.", "The remaining notes are on the crystal's structure and ground state.", "In our tests on oxides, the gap in r²SCAN with a U missed measured ones by 0.5 eV on average, and was about as often too wide as too narrow.", "r²SCAN+U can choose the wrong magnetic order, or give one to a crystal that really has none."], "caution": "Some of these results are doubtful; see the notes after them.", "values": {"infrared_active_lines": 69, "strongest_line_cm-1": 1126, "its_intensity_km_per_mol": 826, "total_intensity_km_per_mol": 4601, "highest_polar_longitudinal_frequency_cm-1": 1234, "lines": [{"frequency_cm-1": 29, "symmetry": "Ag", "relative_intensity": null, "raman_active": true, "kinetic_energy": "Cs 72%, O 22%"}, {"frequency_cm-1": 38, "symmetry": "Bg", "relative_intensity": null, "raman_active": true, "kinetic_energy": "Cs 91%"}, {"frequency_cm-1": 39, "symmetry": "Ag", "relative_intensity": null, "raman_active": true, "kinetic_energy": "Cs 95%"}, {"frequency_cm-1": 39, "symmetry": "Au (∥ b)", "relative_intensity": 0, "raman_active": false, "kinetic_energy": "Cs 85%"}, {"frequency_cm-1": 42, "symmetry": "Bg", "relative_intensity": null, "raman_active": true, "kinetic_energy": "Cs 73%, O 16%"}, {"frequency_cm-1": 45, "symmetry": "Au (∥ b)", "relative_intensity": 0, "raman_active": false, "kinetic_energy": "Cs 34%, O 21%, Mn 19%"}, {"frequency_cm-1": 46, "symmetry": "Bu (⊥ b)", "relative_intensity": 2, "raman_active": false, "kinetic_energy": "Cs 73%"}, {"frequency_cm-1": 47, "symmetry": "Ag", "relative_intensity": null, "raman_active": true, "kinetic_energy": "Cs 86%"}, {"frequency_cm-1": 51, "symmetry": "Bu (⊥ b)", "relative_intensity": 0, "raman_active": false, "kinetic_energy": "Cs 80%, O 15%"}, {"frequency_cm-1": 52, "symmetry": "Au (∥ b)", "relative_intensity": 0, "raman_active": false, "kinetic_energy": "Cs 31%, O 21%, Mn 20%"}, {"frequency_cm-1": 53, "symmetry": "Ag", "relative_intensity": null, "raman_active": true, "kinetic_energy": "Cs 92%"}, {"frequency_cm-1": 53, "symmetry": "Au (∥ b)", "relative_intensity": 0, "raman_active": false, "kinetic_energy": "Cs 81%"}, {"frequency_cm-1": 60, "symmetry": "Bg", "relative_intensity": null, "raman_active": true, "kinetic_energy": "Cs 99%"}, {"frequency_cm-1": 60, "symmetry": "Bu (⊥ b)", "relative_intensity": 0, "raman_active": false, "kinetic_energy": "Cs 88%"}, {"frequency_cm-1": 62, "symmetry": "Au (∥ b)", "relative_intensity": 0, "raman_active": false, "kinetic_energy": "Cs 88%"}, {"frequency_cm-1": 62, "symmetry": "Bu (⊥ b)", "relative_intensity": 1, "raman_active": false, "kinetic_energy": "Cs 81%"}, {"frequency_cm-1": 65, "symmetry": "Bg", "relative_intensity": null, "raman_active": true, "kinetic_energy": "Cs 95%"}, {"frequency_cm-1": 65, "symmetry": "Au (∥ b)", "relative_intensity": 0, "raman_active": false, "kinetic_energy": "Cs 96%"}, {"frequency_cm-1": 68, "symmetry": "Ag", "relative_intensity": null, "raman_active": true, "kinetic_energy": "Cs 96%"}, {"frequency_cm-1": 69, "symmetry": "Bu (⊥ b)", "relative_intensity": 2, "raman_active": false, "kinetic_energy": "Cs 65%"}, {"frequency_cm-1": 70, "symmetry": "Bg", "relative_intensity": null, "raman_active": true, "kinetic_energy": "Cs 89%"}, {"frequency_cm-1": 72, "symmetry": "Ag", "relative_intensity": null, "raman_active": true, "kinetic_energy": "Cs 93%"}, {"frequency_cm-1": 74, "symmetry": "Bg", "relative_intensity": null, "raman_active": true, "kinetic_energy": "O 51%, Cs 21%"}, {"frequency_cm-1": 79, "symmetry": "Ag", "relative_intensity": null, "raman_active": true, "kinetic_energy": "O 46%, F 20%, S 18%", "motion": "shifts SO₄ groups"}, {"frequency_cm-1": 81, "symmetry": "Au (∥ b)", "relative_intensity": 0, "raman_active": false, "kinetic_energy": "Cs 49%, O 16%, F 16%"}, {"frequency_cm-1": 81, "symmetry": "Bg", "relative_intensity": null, "raman_active": true, "kinetic_energy": "Cs 70%, F 21%"}, {"frequency_cm-1": 81, "symmetry": "Bu (⊥ b)", "relative_intensity": 0, "raman_active": false, "kinetic_energy": "F 30%, O 29%, Mn 28%"}, {"frequency_cm-1": 83, "symmetry": "Au (∥ b)", "relative_intensity": 0, "raman_active": false, "kinetic_energy": "O 41%, F 24%, Mn 23%"}, {"frequency_cm-1": 86, "symmetry": "Bu (⊥ b)", "relative_intensity": 5, "raman_active": false, "kinetic_energy": "Cs 47%, O 19%"}, {"frequency_cm-1": 90, "symmetry": "Bg", "relative_intensity": null, "raman_active": true, "kinetic_energy": "F 58%, O 18%, Cs 18%"}, {"frequency_cm-1": 91, "symmetry": "Bu (⊥ b)", "relative_intensity": 0, "raman_active": false, "kinetic_energy": "O 32%, Mn 22%, F 21%"}, {"frequency_cm-1": 92, "symmetry": "Ag", "relative_intensity": null, "raman_active": true, "kinetic_energy": "F 67%, Cs 22%"}, {"frequency_cm-1": 94, "symmetry": "Au (∥ b)", "relative_intensity": 9, "raman_active": false, "kinetic_energy": "Cs 45%, O 21%"}, {"frequency_cm-1": 100, "symmetry": "Au (∥ b)", "relative_intensity": 1, "raman_active": false, "kinetic_energy": "O 47%, F 20%, Mn 16%"}, {"frequency_cm-1": 102, "symmetry": "Bu (⊥ b)", "relative_intensity": 3, "raman_active": false, "kinetic_energy": "O 44%, F 17%, Cs 15%"}, {"frequency_cm-1": 106, "symmetry": "Ag", "relative_intensity": null, "raman_active": true, "kinetic_energy": "O 59%, F 16%, Cs 16%"}, {"frequency_cm-1": 106, "symmetry": "Ag", "relative_intensity": null, "raman_active": true, "kinetic_energy": "O 66%, S 17%, F 15%", "motion": "shifts SO₄ groups"}, {"frequency_cm-1": 106, "symmetry": "Bg", "relative_intensity": null, "raman_active": true, "kinetic_energy": "O 54%, S 21%, F 15%", "motion": "shifts SO₄ groups"}, {"frequency_cm-1": 110, "symmetry": "Bg", "relative_intensity": null, "raman_active": true, "kinetic_energy": "O 57%, Cs 22%, F 17%"}, {"frequency_cm-1": 113, "symmetry": "Au (∥ b)", "relative_intensity": 0, "raman_active": false, "kinetic_energy": "O 44%, Mn 23%, F 22%"}, {"frequency_cm-1": 113, "symmetry": "Bu (⊥ b)", "relative_intensity": 2, "raman_active": false, "kinetic_energy": "O 44%, F 21%, Mn 21%"}, {"frequency_cm-1": 128, "symmetry": "Ag", "relative_intensity": null, "raman_active": true, "kinetic_energy": "O 66%, F 21%", "motion": "turns SO₄ groups"}, {"frequency_cm-1": 135, "symmetry": "Bg", "relative_intensity": null, "raman_active": true, "kinetic_energy": "O 70%, F 16%", "motion": "turns SO₄ groups"}, {"frequency_cm-1": 138, "symmetry": "Au (∥ b)", "relative_intensity": 0, "raman_active": false, "kinetic_energy": "O 55%, F 26%"}, {"frequency_cm-1": 138, "symmetry": "Bu (⊥ b)", "relative_intensity": 0, "raman_active": false, "kinetic_energy": "O 57%, F 23%"}, {"frequency_cm-1": 143, "symmetry": "Au (∥ b)", "relative_intensity": 0, "raman_active": false, "kinetic_energy": "F 48%, O 28%, Mn 17%"}, {"frequency_cm-1": 145, "symmetry": "Bu (⊥ b)", "relative_intensity": 0, "raman_active": false, "kinetic_energy": "F 43%, O 32%, Mn 18%"}, {"frequency_cm-1": 156, "symmetry": "Au (∥ b)", "relative_intensity": 0, "raman_active": false, "kinetic_energy": "F 48%, Mn 23%, O 22%"}, {"frequency_cm-1": 157, "symmetry": "Bu (⊥ b)", "relative_intensity": 0, "raman_active": false, "kinetic_energy": "F 53%, Mn 25%, O 17%"}, {"frequency_cm-1": 161, "symmetry": "Ag", "relative_intensity": null, "raman_active": true, "kinetic_energy": "F 96%"}, {"frequency_cm-1": 162, "symmetry": "Bg", "relative_intensity": null, "raman_active": true, "kinetic_energy": "F 89%"}, {"frequency_cm-1": 164, "symmetry": "Bg", "relative_intensity": null, "raman_active": true, "kinetic_energy": "O 62%, F 30%"}, {"frequency_cm-1": 165, "symmetry": "Ag", "relative_intensity": null, "raman_active": true, "kinetic_energy": "O 69%, F 22%"}, {"frequency_cm-1": 184, "symmetry": "Ag", "relative_intensity": null, "raman_active": true, "kinetic_energy": "F 62%, O 33%"}, {"frequency_cm-1": 186, "symmetry": "Bg", "relative_intensity": null, "raman_active": true, "kinetic_energy": "F 62%, O 34%"}, {"frequency_cm-1": 191, "symmetry": "Au (∥ b)", "relative_intensity": 0, "raman_active": false, "kinetic_energy": "O 45%, F 33%, Mn 18%"}, {"frequency_cm-1": 191, "symmetry": "Bu (⊥ b)", "relative_intensity": 2, "raman_active": false, "kinetic_energy": "O 45%, F 34%, Mn 18%"}, {"frequency_cm-1": 202, "symmetry": "Ag", "relative_intensity": null, "raman_active": true, "kinetic_energy": "O 51%, F 39%"}, {"frequency_cm-1": 202, "symmetry": "Bg", "relative_intensity": null, "raman_active": true, "kinetic_energy": "O 46%, F 45%"}, {"frequency_cm-1": 216, "symmetry": "Bu (⊥ b)", "relative_intensity": 1, "raman_active": false, "kinetic_energy": "F 60%, O 19%, Mn 16%"}, {"frequency_cm-1": 217, "symmetry": "Au (∥ b)", "relative_intensity": 0, "raman_active": false, "kinetic_energy": "F 61%, O 18%, Mn 15%"}, {"frequency_cm-1": 227, "symmetry": "Bu (⊥ b)", "relative_intensity": 7, "raman_active": false, "kinetic_energy": "F 53%, O 23%, Mn 20%"}, {"frequency_cm-1": 228, "symmetry": "Au (∥ b)", "relative_intensity": 0, "raman_active": false, "kinetic_energy": "F 50%, O 24%, Mn 21%"}, {"frequency_cm-1": 231, "symmetry": "Ag", "relative_intensity": null, "raman_active": true, "kinetic_energy": "F 63%, O 31%"}, {"frequency_cm-1": 234, "symmetry": "Bg", "relative_intensity": null, "raman_active": true, "kinetic_energy": "F 61%, O 32%"}, {"frequency_cm-1": 238, "symmetry": "Bu (⊥ b)", "relative_intensity": 0, "raman_active": false, "kinetic_energy": "F 58%, O 25%"}, {"frequency_cm-1": 240, "symmetry": "Au (∥ b)", "relative_intensity": 0, "raman_active": false, "kinetic_energy": "F 59%, O 26%"}, {"frequency_cm-1": 242, "symmetry": "Ag", "relative_intensity": null, "raman_active": true, "kinetic_energy": "F 69%, O 24%"}, {"frequency_cm-1": 243, "symmetry": "Au (∥ b)", "relative_intensity": 0, "raman_active": false, "kinetic_energy": "F 48%, Mn 43%"}, {"frequency_cm-1": 243, "symmetry": "Bu (⊥ b)", "relative_intensity": 12, "raman_active": false, "kinetic_energy": "F 51%, Mn 37%"}, {"frequency_cm-1": 245, "symmetry": "Bg", "relative_intensity": null, "raman_active": true, "kinetic_energy": "F 68%, O 23%"}, {"frequency_cm-1": 262, "symmetry": "Au (∥ b)", "relative_intensity": 0, "raman_active": false, "kinetic_energy": "F 79%, Mn 16%"}, {"frequency_cm-1": 263, "symmetry": "Bu (⊥ b)", "relative_intensity": 0, "raman_active": false, "kinetic_energy": "F 80%"}, {"frequency_cm-1": 269, "symmetry": "Bu (⊥ b)", "relative_intensity": 14, "raman_active": false, "kinetic_energy": "F 46%, Mn 43%"}, {"frequency_cm-1": 272, "symmetry": "Au (∥ b)", "relative_intensity": 0, "raman_active": false, "kinetic_energy": "F 45%, Mn 42%"}, {"frequency_cm-1": 279, "symmetry": "Bg", "relative_intensity": null, "raman_active": true, "kinetic_energy": "F 98%"}, {"frequency_cm-1": 281, "symmetry": "Ag", "relative_intensity": null, "raman_active": true, "kinetic_energy": "F 98%"}, {"frequency_cm-1": 314, "symmetry": "Au (∥ b)", "relative_intensity": 0, "raman_active": false, "kinetic_energy": "F 62%, Mn 35%", "motion": "stretches Mn–F"}, {"frequency_cm-1": 315, "symmetry": "Bu (⊥ b)", "relative_intensity": 9, "raman_active": false, "kinetic_energy": "F 64%, Mn 34%", "motion": "stretches Mn–F"}, {"frequency_cm-1": 348, "symmetry": "Bu (⊥ b)", "relative_intensity": 29, "raman_active": false, "kinetic_energy": "Mn 60%, O 25%"}, {"frequency_cm-1": 350, "symmetry": "Au (∥ b)", "relative_intensity": 0, "raman_active": false, "kinetic_energy": "Mn 58%, O 24%, F 16%"}, {"frequency_cm-1": 362, "symmetry": "Ag", "relative_intensity": null, "raman_active": true, "kinetic_energy": "F 89%", "motion": "stretches Mn–F"}, {"frequency_cm-1": 364, "symmetry": "Bg", "relative_intensity": null, "raman_active": true, "kinetic_energy": "F 89%", "motion": "stretches Mn–F"}, {"frequency_cm-1": 428, "symmetry": "Ag", "relative_intensity": null, "raman_active": true, "kinetic_energy": "O 98%", "motion": "bends SO₄ groups"}, {"frequency_cm-1": 429, "symmetry": "Bg", "relative_intensity": null, "raman_active": true, "kinetic_energy": "O 97%", "motion": "bends SO₄ groups"}, {"frequency_cm-1": 429, "symmetry": "Au (∥ b)", "relative_intensity": 0, "raman_active": false, "kinetic_energy": "O 97%", "motion": "bends SO₄ groups"}, {"frequency_cm-1": 431, "symmetry": "Bu (⊥ b)", "relative_intensity": 1, "raman_active": false, "kinetic_energy": "O 96%", "motion": "bends SO₄ groups"}, {"frequency_cm-1": 470, "symmetry": "Ag", "relative_intensity": null, "raman_active": true, "kinetic_energy": "O 74%, F 26%", "motion": "bends SO₄ groups"}, {"frequency_cm-1": 472, "symmetry": "Bg", "relative_intensity": null, "raman_active": true, "kinetic_energy": "O 77%, F 22%", "motion": "bends SO₄ groups"}, {"frequency_cm-1": 490, "symmetry": "Au (∥ b)", "relative_intensity": 0, "raman_active": false, "kinetic_energy": "O 58%, F 22%, Mn 19%", "motion": "stretches Mn–F"}, {"frequency_cm-1": 491, "symmetry": "Bu (⊥ b)", "relative_intensity": 3, "raman_active": false, "kinetic_energy": "O 88%", "motion": "bends SO₄ groups"}, {"frequency_cm-1": 499, "symmetry": "Bu (⊥ b)", "relative_intensity": 30, "raman_active": false, "kinetic_energy": "F 53%, Mn 41%", "motion": "stretches Mn–F"}, {"frequency_cm-1": 501, "symmetry": "Ag", "relative_intensity": null, "raman_active": true, "kinetic_energy": "F 76%, O 22%", "motion": "stretches Mn–F"}, {"frequency_cm-1": 503, "symmetry": "Au (∥ b)", "relative_intensity": 0, "raman_active": false, "kinetic_energy": "O 35%, F 34%, Mn 31%", "motion": "stretches Mn–F"}, {"frequency_cm-1": 505, "symmetry": "Bg", "relative_intensity": null, "raman_active": true, "kinetic_energy": "F 81%, O 19%", "motion": "stretches Mn–F"}, {"frequency_cm-1": 534, "symmetry": "Ag", "relative_intensity": null, "raman_active": true, "kinetic_energy": "F 94%", "motion": "stretches Mn–F"}, {"frequency_cm-1": 537, "symmetry": "Bg", "relative_intensity": null, "raman_active": true, "kinetic_energy": "F 94%", "motion": "stretches Mn–F"}, {"frequency_cm-1": 583, "symmetry": "Bu (⊥ b)", "relative_intensity": 4, "raman_active": false, "kinetic_energy": "O 70%, S 20%", "motion": "bends SO₄ groups"}, {"frequency_cm-1": 584, "symmetry": "Au (∥ b)", "relative_intensity": 0, "raman_active": false, "kinetic_energy": "O 74%, S 21%", "motion": "bends SO₄ groups"}, {"frequency_cm-1": 587, "symmetry": "Ag", "relative_intensity": null, "raman_active": true, "kinetic_energy": "O 78%, S 21%", "motion": "bends SO₄ groups"}, {"frequency_cm-1": 588, "symmetry": "Bg", "relative_intensity": null, "raman_active": true, "kinetic_energy": "O 78%, S 21%", "motion": "bends SO₄ groups"}, {"frequency_cm-1": 589, "symmetry": "Bu (⊥ b)", "relative_intensity": 11, "raman_active": false, "kinetic_energy": "O 51%, F 20%, S 15%", "motion": "bends SO₄ groups"}, {"frequency_cm-1": 590, "symmetry": "Au (∥ b)", "relative_intensity": 0, "raman_active": false, "kinetic_energy": "O 52%, F 20%, S 16%", "motion": "bends SO₄ groups"}, {"frequency_cm-1": 597, "symmetry": "Ag", "relative_intensity": null, "raman_active": true, "kinetic_energy": "O 79%, S 20%", "motion": "bends SO₄ groups"}, {"frequency_cm-1": 598, "symmetry": "Bg", "relative_intensity": null, "raman_active": true, "kinetic_energy": "O 80%, S 20%", "motion": "bends SO₄ groups"}, {"frequency_cm-1": 606, "symmetry": "Bu (⊥ b)", "relative_intensity": 0, "raman_active": false, "kinetic_energy": "F 38%, Mn 32%, O 24%", "motion": "stretches Mn–F"}, {"frequency_cm-1": 606, "symmetry": "Au (∥ b)", "relative_intensity": 24, "raman_active": false, "kinetic_energy": "F 49%, Mn 39%", "motion": "stretches Mn–F"}, {"frequency_cm-1": 613, "symmetry": "Au (∥ b)", "relative_intensity": 28, "raman_active": false, "kinetic_energy": "F 40%, Mn 35%, O 20%", "motion": "stretches Mn–F"}, {"frequency_cm-1": 626, "symmetry": "Bu (⊥ b)", "relative_intensity": 0, "raman_active": false, "kinetic_energy": "F 40%, Mn 34%, O 19%", "motion": "stretches Mn–F"}, {"frequency_cm-1": 645, "symmetry": "Ag", "relative_intensity": null, "raman_active": true, "kinetic_energy": "O 74%, S 26%", "motion": "bends SO₄ groups"}, {"frequency_cm-1": 645, "symmetry": "Bg", "relative_intensity": null, "raman_active": true, "kinetic_energy": "O 74%, S 26%", "motion": "bends SO₄ groups"}, {"frequency_cm-1": 660, "symmetry": "Au (∥ b)", "relative_intensity": 11, "raman_active": false, "kinetic_energy": "O 70%, S 24%", "motion": "bends SO₄ groups"}, {"frequency_cm-1": 668, "symmetry": "Bu (⊥ b)", "relative_intensity": 2, "raman_active": false, "kinetic_energy": "O 64%, S 18%", "motion": "bends SO₄ groups"}, {"frequency_cm-1": 932, "symmetry": "Au (∥ b)", "relative_intensity": 4, "raman_active": false, "kinetic_energy": "O 76%, S 24%", "motion": "stretches S–O"}, {"frequency_cm-1": 934, "symmetry": "Bu (⊥ b)", "relative_intensity": 89, "raman_active": false, "kinetic_energy": "O 76%, S 23%", "motion": "stretches S–O"}, {"frequency_cm-1": 956, "symmetry": "Ag", "relative_intensity": null, "raman_active": true, "kinetic_energy": "O 85%", "motion": "stretches S–O"}, {"frequency_cm-1": 958, "symmetry": "Bg", "relative_intensity": null, "raman_active": true, "kinetic_energy": "O 86%", "motion": "stretches S–O"}, {"frequency_cm-1": 1013, "symmetry": "Au (∥ b)", "relative_intensity": 6, "raman_active": false, "kinetic_energy": "O 79%, S 21%", "motion": "stretches S–O"}, {"frequency_cm-1": 1014, "symmetry": "Bu (⊥ b)", "relative_intensity": 53, "raman_active": false, "kinetic_energy": "O 78%, S 21%", "motion": "stretches S–O"}, {"frequency_cm-1": 1029, "symmetry": "Ag", "relative_intensity": null, "raman_active": true, "kinetic_energy": "O 70%, S 29%", "motion": "stretches S–O"}, {"frequency_cm-1": 1029, "symmetry": "Bg", "relative_intensity": null, "raman_active": true, "kinetic_energy": "O 70%, S 29%", "motion": "stretches S–O antisymmetrically"}, {"frequency_cm-1": 1126, "symmetry": "Au (∥ b)", "relative_intensity": 1, "raman_active": false, "kinetic_energy": "O 59%, S 41%", "motion": "stretches S–O antisymmetrically"}, {"frequency_cm-1": 1126, "symmetry": "Bu (⊥ b)", "relative_intensity": 100, "raman_active": false, "kinetic_energy": "O 59%, S 41%", "motion": "stretches S–O antisymmetrically"}, {"frequency_cm-1": 1143, "symmetry": "Ag", "relative_intensity": null, "raman_active": true, "kinetic_energy": "O 58%, S 42%", "motion": "stretches S–O antisymmetrically"}, {"frequency_cm-1": 1150, "symmetry": "Bg", "relative_intensity": null, "raman_active": true, "kinetic_energy": "O 57%, S 42%", "motion": "stretches S–O antisymmetrically"}, {"frequency_cm-1": 1203, "symmetry": "Au (∥ b)", "relative_intensity": 78, "raman_active": false, "kinetic_energy": "O 55%, S 45%", "motion": "stretches S–O antisymmetrically"}, {"frequency_cm-1": 1203, "symmetry": "Ag", "relative_intensity": null, "raman_active": true, "kinetic_energy": "O 55%, S 45%", "motion": "stretches S–O antisymmetrically"}, {"frequency_cm-1": 1203, "symmetry": "Bg", "relative_intensity": null, "raman_active": true, "kinetic_energy": "O 55%, S 45%", "motion": "stretches S–O antisymmetrically"}, {"frequency_cm-1": 1229, "symmetry": "Bu (⊥ b)", "relative_intensity": 9, "raman_active": false, "kinetic_energy": "O 54%, S 45%", "motion": "stretches S–O antisymmetrically"}]}, "structure": {"cell": {"a": 7.427, "b": 11.654, "c": 9.235, "beta": 92.79}, "sites": [["Cs", "4e", 0.2061, 0.1859, 0.3282], ["Cs", "4e", 0.286, 0.6879, 0.8208], ["Mn", "2a", 0, 0, 0], ["Mn", "2b", 0.5, 0, 0], ["S", "4e", 0.2519, 0.0023, 0.7066], ["O", "4e", 0.1048, 0.0492, 0.7936], ["O", "4e", 0.1856, 0.5924, 0.1149], ["O", "4e", 0.3303, 0.0954, 0.6244], ["O", "4e", 0.3965, 0.5491, 0.3102], ["F", "4e", 0.0254, 0.6529, 0.4627], ["F", "4e", 0.2378, 0.0042, 0.0906], ["F", "4e", 0.482, 0.1519, 0.9517]], "relaxed_in": "r²SCAN+U (U = 1.7 eV on Mn)", "starting_structure": "a measured one from the Crystallography Open Database"}, "ground_state": {"method": "r²SCAN+U", "program": "dft", "energy_above_hull_meV_per_atom": 0, "magnetic_order": "antiferromagnetic"}, "notes_on_the_results": {"notes": ["The second strongest line, at 934 cm⁻¹, is 89% as strong as the strongest, so a small error could make them change places.", "The Born charges, as means over directions and each element's atoms, are 1.37 for Cs, 3.05 for Mn, 3.62 for S, −1.53 for O and −1.10 for F. A line's dipole needn't follow from the mean Born charges, since their principal values run from −3.03 to −0.89 for O and from −1.92 to −0.61 for F."]}, "run_times": {"this_property": ["r²SCAN+U finite-difference Γ-point phonons with their ground state (44 atoms, 24 k-points, spin-polarised): 75 min on 16 vCPUs (Intel Xeon).", "r²SCAN+U single point with Berry-phase polarisation, 67 runs (44 atoms, 48 k-points, spin-polarised): 50 s to 5.2 min each on 16 vCPUs, summing to 2.5 h.", "HSE06 single point (44 atoms, 8 k-points, spin-polarised): 28 min on 16 vCPUs (Intel Xeon).", "HSE06 DFPT permittivity and Born charges with their ground state (44 atoms, 8 k-points, further k-points of its own for the field's response, spin-polarised): 44 min on 32 vCPUs (Intel Xeon).", "Together these used 91 vCPU-hours."]}}